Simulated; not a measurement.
{"series": "Adatoms on two layers of pseudomorphic Mo on Ru(0001)", "what_changes": "the adatom", "about": "These values are gathered from the members' own records, and the series may have further members that aren't given here. A pair of members is compared in the methods that have both. The methods disagree on it if two put it in opposite orders, each by more than any stated margin, and it's otherwise too close to tell if one is within that margin. Signs are counted likewise. A percentage is null where the mean size is within the margin. Agreement between methods doesn't show that they're right.", "quantities": [{"quantity": "adsorption energy, in eV", "methods_and_checks": ["Plane-wave PAW in the DFT code. Sites and paths were searched on a learned potential that was corrected to each member's first method, and were converged in every semilocal one, while any hybrid's values are single points. An adsorption energy is from the clean slab and the free atom, and is negative where the atom binds. Against 26 measured adsorption energies of metal atoms, nearly all on metals, r²SCAN+rVV10's median error is 26% (0.53 eV; always guessing the measured median gives 15%), and it binds too strongly in 21. That misses our mark of 10%."], "members": [{"member": "Co", "note": "Its own record lists a doubt.", "r²SCAN+rVV10": -4.175, "PBEsol": -5.028, "RPBE": -3.806}, {"member": "Cu", "note": "Its own record lists a doubt.", "r²SCAN+rVV10": -3.821, "PBEsol": -3.758, "RPBE": -2.981}, {"member": "Mo", "note": "Its own record lists a doubt.", "r²SCAN+rVV10": -4.558, "PBEsol": -5.615, "RPBE": -4.43}, {"member": "Ru", "note": "Its own record lists a doubt.", "r²SCAN+rVV10": -5.883, "PBEsol": -6.857, "RPBE": -5.467}, {"member": "W", "note": "Its own record lists a doubt.", "r²SCAN+rVV10": -6.171, "PBEsol": -7.0, "RPBE": -5.789}], "agreement": {"margin": 0.02, "all methods": {"on_each_member's_sign": {"agree": 5, "disagree": 0}, "on_each_pair's_order": {"agree": 10, "disagree": 0}}, "PBEsol against r²SCAN+rVV10": {"on_each_member's_sign": {"agree": 5, "disagree": 0}, "on_each_pair's_order": {"agree": 10, "disagree": 0}, "mean_difference": -0.73, "mean_absolute_difference_as_percent_of_the_mean_size": 15.3, "mean_absolute_difference_in_changes_between_members_as_percent_of_their_mean_size": 37.2}, "RPBE against r²SCAN+rVV10": {"on_each_member's_sign": {"agree": 5, "disagree": 0}, "on_each_pair's_order": {"agree": 10, "disagree": 0}, "mean_difference": 0.427, "mean_absolute_difference_as_percent_of_the_mean_size": 8.7, "mean_absolute_difference_in_changes_between_members_as_percent_of_their_mean_size": 23.0}}}]}